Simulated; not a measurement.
{"formula": "Cs2MgGeS4", "space_group": "Fddd", "property": "effective masses", "method": {"name": "r²SCAN+rVV10 without spin–orbit coupling or phonons, as the bare bands' conductivity masses, averaged over each edge's carriers at 300 K", "program": "The DFT code and BoltzTraP2 26.3.1", "known_error": "In our tests against HSE06 with spin–orbit coupling, r²SCAN's mean masses were 8% off for the electrons of 12 semiconductors and 13% off for the holes of nine, which were mostly too light."}, "notes": ["A carrier's mass is the harmonic mean over directions.", "The distance to the next band is the least at one k-point, among the states within 0.1 eV of the edge.", "The remaining notes are on the crystal's structure and ground state.", "The gap in r²SCAN+rVV10 is typically 20 to 30% too narrow, by our tests."], "values": {"electron_mass_mₑ": 0.97, "electron_masses_by_direction_mₑ": {"along b": 0.79, "along a": 0.87, "along c": 1.5}, "electron_density_of_states_mass_mₑ": 1.2, "effective_density_of_conduction_states_at_300_K_per_cm3": 3.3e+19, "conduction_bottom_at": "Γ", "distance_to_the_next_conduction_band_eV": 0.01, "hole_mass_mₑ": 2.4, "hole_masses_by_direction_mₑ": {"along a": 1.7, "along b": 1.7, "along c": 16}, "hole_density_of_states_mass_mₑ": 2.9, "effective_density_of_valence_states_at_300_K_per_cm3": 1.3e+20, "valence_top_at": "Γ", "distance_to_the_next_valence_band_eV": 0.0}, "structure": {"origin_choice": 2, "cell": {"a": 5.957, "b": 13.587, "c": 24.667}, "sites": [["Cs", "16g", 0.125, 0.125, 0.3018], ["Mg", "8a", 0.125, 0.125, 0.125], ["Ge", "8b", 0.125, 0.125, 0.625], ["S", "32h", 0.0999, 0.2816, 0.8246]], "relaxed_in": "r²SCAN+rVV10", "starting_structure": "a calculated one from the Alexandria database"}, "ground_state": {"method": "r²SCAN+rVV10", "program": "dft", "energy_above_hull_meV_per_atom": 34, "magnetic_order": "none"}, "run_times": {"this_property": ["r²SCAN+rVV10 single point with band energies, 5 runs (16 atoms, 20 k-points): from 13 s (bands at 37 k-points) to 50 s (bands at 320 k-points) on 16 vCPUs (Intel Xeon), summing to 2.5 min.", "BoltzTraP2, band interpolation and Boltzmann transport (16 atoms, 8 bands, 240 irreducible k-points): 4 s on 4 vCPUs (Intel Xeon).", "Together these used 40 vCPU-minutes."]}}